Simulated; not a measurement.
{"formula": "Er2PoS2", "space_group": "Immm", "property": "refractive index and optical absorption", "method": {"name": "r²SCAN+rVV10 by independent particles, moved to HSE06's gap, without excitons, local fields, phonons or spin–orbit coupling", "program": "our DFT code", "known_error": "We have no test with 4f electrons held in the core, and in our tests on 54 other crystals with direct gaps over 1.2 eV, it missed the refractive index measured below the gap by 3% on average."}, "notes": ["If p, d or f levels of Po form a band edge, spin–orbit coupling mixes them, which can shrink the spread between polarisations. The 4f electrons of Er are held in the core, so every transition from or to them is missing, and the real crystal can absorb light below these onsets.", "The onsets share the error of HSE06's gap. We have no test against measurement on compounds of Po or At, and in our tests on 56 of Tl, Pb or Bi, HSE06 without spin–orbit coupling missed the measured gap by 0.5 eV on average, and was usually too wide.", "Coordinates of k are in the reciprocal axes of the conventional cell.", "The remaining notes are on the crystal's structure and ground state.", "Nearly all the compounds of Po from which the hull is built are copies of like elements' compounds, so a missing competing phase is likelier than usual.", "Er is calculated as trivalent, with its 4f electrons held in the core, so their moment and levels are left out. Its PAW file is pslibrary's, regenerated with an added f projector that was set by agreement with VASP.", "Without spin–orbit coupling, the gap in r²SCAN+rVV10 of a compound of Pb, Bi or Po can be far wider than the real one, as it is in PbTe and Bi₂Te₃.", "With spin–orbit coupling a gap in r²SCAN+rVV10 is usually too narrow, so it needn't be nearer the real one than the gap without.", "The ground state's values with spin–orbit coupling are our DFT code's without it, plus the changes that VASP finds in r²SCAN, since our DFT code can't add it with our PAW files that hold 4f electrons in the core."], "caution": "Some of these results are doubtful; see the notes after them.", "values": {"refractive_index_at_long_wavelengths": 2.61, "electronic_permittivity": 6.81, "refractive_index_at_589_nm": 2.95, "refractive_index_at_589_nm_by_polarisation": {"along a": 3.23, "along b": 2.59, "along c": 2.99}, "birefringence_at_long_wavelengths": 0.375, "birefringence_at_589_nm": 0.638, "abbe_number": null, "onset_of_direct_absorption_at_1_per_μm_eV": 2.45, "onset_above_band_gap_eV": 0.31, "onset_of_direct_absorption_at_10_per_μm_eV": 2.64, "direct_absorption_at_589_nm_per_μm": 0, "efficiency_of_an_ideal_solar_cell_0.5_μm_thick_by_direct_absorption_percent": 11.2}, "structure": {"cell": {"a": 4.165, "b": 5.28, "c": 13.438}, "sites": [["Er", "4i", 0, 0, 0.1697], ["Po", "2b", 0, 0.5, 0.5], ["S", "4j", 0.5, 0, 0.2972]], "relaxed_in": "r²SCAN+rVV10", "starting_structure": "a guess, made by putting other elements into another crystal's structure, with its cell estimated from like compounds, by learned potentials and a fit to DFT's volumes"}, "ground_state": {"method": "r²SCAN+rVV10", "program": "our DFT code", "energy_above_hull_meV_per_atom": 19, "magnetic_order_without_4f_moments": "none"}, "notes_on_the_results": {"notes": ["Every transition is moved up by 0.38 eV, which makes the least direct gap 2.45 eV, as in HSE06. The band gap in HSE06 is 2.14 eV, and without phonons nothing is absorbed between the two.", "The transition across r²SCAN+rVV10's least direct gap, at a point near k = (0.33, 0, 1), is allowed: its Kane energy 2|p|²/m is 1.28 eV, as a mean over polarisations (0.00 along a, 0.00 along b and 3.8 along c).", "Some polarisation reaches 1 per μm at 2.45 eV, and at 2.69 eV all of them do, a spread of 0.24 eV. By axis, it is first reached at 2.57 eV along a, 2.69 eV along b and 2.45 eV along c.", "Up to 9 eV, the mean ε₂, smoothed by 0.1 eV, has peaks of 6.4 at 3.0 eV, 9.0 at 4.5 eV and 7.6 at 6.7 eV.", "The mean index rises by 0.5580 from 656 to 486 nm, for an Abbe number of 3.5, which doesn't count, since the crystal absorbs at or near those wavelengths.", "Sunlight (AM1.5G) offers 11.7 mA/cm² above the band gap of 2.14 eV, of which a film 500 nm thick on a mirror, with no reflection at its front, absorbs 6.7 by direct transitions. With only the radiative loss of a perfect absorber with that gap, a film's efficiency would be 11.2%. With so indirect a gap a real film also absorbs with a phonon's help, as silicon does, and could be far more efficient.", "Spin–orbit coupling, which is left out, narrows the least direct gap by an estimated 0.21 eV, and may move the onsets by as much. A solar cell's efficiency could be far from this one.", "The remaining notes are on the crystal's structure and ground state.", "The ground state's band edges weren't searched for again with spin–orbit coupling, so its gap with that may be too wide."]}, "run_times": {"this_property": ["Our DFT code, HSE06 single point with band energies (5 atoms, 72 k-points, bands at 3 k-points): 53 s on 16 vCPUs (Intel Xeon).", "Our DFT code, r²SCAN+rVV10 single point with independent-particle optics, 2 runs (5 atoms, 144 k-points): 24 s (1 k-point for the optics, 21 empty bands) and 1.9 min (37 empty bands, k·p interpolation between the k-points) on 4 vCPUs (Intel Xeon).", "Together these used 23 vCPU-minutes."]}}